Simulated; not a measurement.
{"series": "Monolayers with Mg as an adatom", "what_changes": "the host", "about": "These values are gathered from the members' own records, and the series may have further members that aren't given here. A pair of members is compared in the methods that have both. The methods disagree on it if two put it in opposite orders, each by more than any stated margin, and it's otherwise too close to tell if one is within that margin. Signs are counted likewise. A percentage is null where the mean size is within the margin. Agreement between methods doesn't show that they're right.", "quantities": [{"quantity": "the neutral defect's formation energy, with every element from its own phase, in eV", "methods_and_checks": ["Plane-wave DFT, of single defects or pairs in free-standing monolayers, in cells of 72 to 252 sites at Γ, with no spin–orbit coupling. Each charge's lowest shape and spin was searched for, and charged cells are corrected to a lone defect. HSE06, r²SCAN+rVV10 and rev-vdW-DF2 are relaxed on their own lattices. The screened hybrid, whose exact exchange follows the sheet's screening, is a single point on HSE06's structure. X_Y is X on a site of Y, v a vacancy, ad an adatom and i an interstitial. The levels missed their lab check, by about 15% of the gap against 12 that were measured on substrates, and ordered those no better than chance. HSE06's type of doping was right in 24 of 26 cases. No formation energy was checked against a measurement."], "members": [{"member": "Mg_ad in WSe₂", "note": "At the charge 0, r²SCAN+rVV10 has another shape or spin than HSE06, and rev-vdW-DF2 starts from that.", "HSE06": 1.44, "r²SCAN+rVV10": 1.55, "rev-vdW-DF2": 1.11}, {"member": "Mg_ad in MoSe₂", "note": "At the charge 0, r²SCAN+rVV10 has another shape or spin than HSE06, and rev-vdW-DF2 starts from that.", "HSE06": 1.38, "r²SCAN+rVV10": 1.38, "rev-vdW-DF2": 1.01}, {"member": "Mg_ad in MoTe₂", "note": "At the charge 0, r²SCAN+rVV10 has another shape or spin than HSE06, and rev-vdW-DF2 starts from that.", "HSE06": 1.39, "r²SCAN+rVV10": 1.47, "rev-vdW-DF2": 1.08}, {"member": "Mg_ad in h-BN", "HSE06": 1.5, "r²SCAN+rVV10": 1.68, "rev-vdW-DF2": 1.22}, {"member": "Mg_ad in InSe", "HSE06": 1.35, "r²SCAN+rVV10": 1.32, "rev-vdW-DF2": 1.05}, {"member": "Mg_ad in phosphorene", "note": "In HSE06 the neutral adatom has moved one of the sheet's atoms 1.7 Å off its site, so this isn't a plain adatom's value.", "HSE06": 0.56, "r²SCAN+rVV10": 0.52, "rev-vdW-DF2": 0.44}, {"member": "Mg_ad in HfS₂", "note": "A carrier spreads over the cell, so this value depends on the cell's size. In r²SCAN+rVV10 it moves by +0.13 eV from Γ to the zone's boundary.", "HSE06": 0.61, "r²SCAN+rVV10": 0.26, "rev-vdW-DF2": -0.01}, {"member": "Mg_ad in PtSe₂", "note": "At the charge 0 the same atoms were 0.6 eV lower as another defect, in HSE06, which isn't counted.", "HSE06": 0.49, "r²SCAN+rVV10": 0.51, "rev-vdW-DF2": 0.45}, {"member": "Mg_ad in SnS₂", "note": "At the charge 0 the adatom has sunk in and pushed the atom under it towards the other face, nearly as a split interstitial, so this isn't a plain adatom's value.", "HSE06": -0.54, "r²SCAN+rVV10": -0.6, "rev-vdW-DF2": -0.91}], "agreement": {"margin": 0.1, "all methods": {"on_each_member's_sign": {"agree": 8, "disagree": 0, "too_close_to_tell": 1}, "on_each_pair's_order": {"agree": 26, "disagree": 1, "too_close_to_tell": 9}}, "r²SCAN+rVV10 against HSE06": {"on_each_member's_sign": {"agree": 9, "disagree": 0}, "on_each_pair's_order": {"agree": 26, "disagree": 1, "too_close_to_tell": 9}, "mean_difference": -0.01, "mean_absolute_difference_as_percent_of_the_mean_size": 9.4, "mean_absolute_difference_in_changes_between_members_as_percent_of_their_mean_size": 21.7}, "rev-vdW-DF2 against HSE06": {"on_each_member's_sign": {"agree": 8, "disagree": 0, "too_close_to_tell": 1}, "on_each_pair's_order": {"agree": 26, "disagree": 1, "too_close_to_tell": 9}, "mean_difference": -0.304, "mean_absolute_difference_as_percent_of_the_mean_size": 29.6, "mean_absolute_difference_in_changes_between_members_as_percent_of_their_mean_size": 24.4}}}, {"quantity": "the (+1/0) level, in eV above the middle of each method's own gap", "methods_and_checks": ["Plane-wave DFT, of single defects or pairs in free-standing monolayers, in cells of 72 to 252 sites at Γ, with no spin–orbit coupling. Each charge's lowest shape and spin was searched for, and charged cells are corrected to a lone defect. HSE06, r²SCAN+rVV10 and rev-vdW-DF2 are relaxed on their own lattices. The screened hybrid, whose exact exchange follows the sheet's screening, is a single point on HSE06's structure. X_Y is X on a site of Y, v a vacancy, ad an adatom and i an interstitial. The levels missed their lab check, by about 15% of the gap against 12 that were measured on substrates, and ordered those no better than chance. HSE06's type of doping was right in 24 of 26 cases. No formation energy was checked against a measurement."], "members": [{"member": "Mg_ad in WSe₂", "note": "HSE06's gap is 2.08 eV. At the charge 0, r²SCAN+rVV10 has another shape or spin than HSE06, and rev-vdW-DF2 starts from that.", "HSE06": -0.33, "screened hybrid": -0.12, "r²SCAN+rVV10": -0.1, "rev-vdW-DF2": -0.5}, {"member": "Mg_ad in MoSe₂", "note": "HSE06's gap is 1.98 eV. At the charge 0, r²SCAN+rVV10 has another shape or spin than HSE06, and rev-vdW-DF2 starts from that.", "HSE06": -0.02, "screened hybrid": 0.14, "r²SCAN+rVV10": 0.12, "rev-vdW-DF2": -0.25}, {"member": "Mg_ad in MoTe₂", "note": "HSE06's gap is 1.57 eV. At the charge 0, r²SCAN+rVV10 has another shape or spin than HSE06, and rev-vdW-DF2 starts from that.", "HSE06": -0.18, "screened hybrid": -0.02, "r²SCAN+rVV10": -0.01, "rev-vdW-DF2": -0.33}, {"member": "Mg_ad in h-BN", "note": "HSE06's gap is 5.67 eV.", "HSE06": -1.7, "screened hybrid": -1.33, "r²SCAN+rVV10": -1.72, "rev-vdW-DF2": -1.84}, {"member": "Mg_ad in InSe", "note": "HSE06's gap is 2.27 eV.", "HSE06": 0.49, "screened hybrid": 0.47, "r²SCAN+rVV10": 0.42, "rev-vdW-DF2": 0.49}, {"member": "Mg_ad in phosphorene", "note": "HSE06's gap is 1.60 eV. In HSE06 the neutral adatom has moved one of the sheet's atoms 1.7 Å off its site, so this level may join two forms.", "HSE06": -0.6, "screened hybrid": -0.58, "r²SCAN+rVV10": -0.55, "rev-vdW-DF2": -0.47}, {"member": "Mg_ad in HfS₂", "note": "HSE06's gap is 2.18 eV. A carrier spreads over the cell, so this is a shallow, band-like level whose depth is mostly set by the cell's size, above all in the screened hybrid. In r²SCAN+rVV10 it moves by +0.06 eV from Γ to the zone's boundary.", "HSE06": 0.78, "screened hybrid": 0.8, "r²SCAN+rVV10": 0.56, "rev-vdW-DF2": 0.37}, {"member": "Mg_ad in PtSe₂", "note": "HSE06's gap is 1.98 eV. At the charge +1, r²SCAN+rVV10 has another shape or spin than HSE06, and rev-vdW-DF2 starts from that. At the charge 0 the same atoms were 0.6 eV lower as another defect, in HSE06, which isn't counted.", "HSE06": -0.28, "screened hybrid": -0.19, "r²SCAN+rVV10": -0.2, "rev-vdW-DF2": -0.14}, {"member": "Mg_ad in SnS₂", "note": "HSE06's gap is 2.52 eV. At the charge 0 the adatom has sunk in and pushed the atom under it towards the other face, nearly as a split interstitial, so this isn't a plain adatom's value.", "HSE06": 0.06, "screened hybrid": 0.09, "r²SCAN+rVV10": 0.0, "rev-vdW-DF2": -0.14}], "agreement": {"margin": 0.1, "all methods": {"on_each_member's_sign": {"agree": 5, "disagree": 1, "too_close_to_tell": 3}, "on_each_pair's_order": {"agree": 25, "disagree": 4, "too_close_to_tell": 7}}, "screened hybrid against HSE06": {"on_each_member's_sign": {"agree": 6, "disagree": 0, "too_close_to_tell": 3}, "on_each_pair's_order": {"agree": 32, "disagree": 0, "too_close_to_tell": 4}, "mean_difference": 0.116, "mean_absolute_difference_as_percent_of_the_mean_size": 24.3, "mean_absolute_difference_in_changes_between_members_as_percent_of_their_mean_size": 17.8}, "r²SCAN+rVV10 against HSE06": {"on_each_member's_sign": {"agree": 5, "disagree": 0, "too_close_to_tell": 4}, "on_each_pair's_order": {"agree": 30, "disagree": 0, "too_close_to_tell": 6}, "mean_difference": 0.0333, "mean_absolute_difference_as_percent_of_the_mean_size": 23.4, "mean_absolute_difference_in_changes_between_members_as_percent_of_their_mean_size": 21.2}, "rev-vdW-DF2 against HSE06": {"on_each_member's_sign": {"agree": 7, "disagree": 0, "too_close_to_tell": 2}, "on_each_pair's_order": {"agree": 28, "disagree": 2, "too_close_to_tell": 6}, "mean_difference": -0.114, "mean_absolute_difference_as_percent_of_the_mean_size": 35.4, "mean_absolute_difference_in_changes_between_members_as_percent_of_their_mean_size": 26.1}}}, {"quantity": "the (0/-1) level, in eV above the middle of each method's own gap", "methods_and_checks": ["Plane-wave DFT, of single defects or pairs in free-standing monolayers, in cells of 72 to 252 sites at Γ, with no spin–orbit coupling. Each charge's lowest shape and spin was searched for, and charged cells are corrected to a lone defect. HSE06, r²SCAN+rVV10 and rev-vdW-DF2 are relaxed on their own lattices. The screened hybrid, whose exact exchange follows the sheet's screening, is a single point on HSE06's structure. X_Y is X on a site of Y, v a vacancy, ad an adatom and i an interstitial. The levels missed their lab check, by about 15% of the gap against 12 that were measured on substrates, and ordered those no better than chance. HSE06's type of doping was right in 24 of 26 cases. No formation energy was checked against a measurement."], "members": [{"member": "Mg_ad in WSe₂", "note": "No such level was found in or near the gap."}, {"member": "Mg_ad in MoSe₂", "note": "No such level was found in or near the gap."}, {"member": "Mg_ad in MoTe₂", "note": "HSE06's gap is 1.57 eV. In HSE06 and the screened hybrid the perfect sheet's own level for trapped electrons is deeper than this one or within 0.2 eV of it, so in this step the defect holds them little better, if at all. At the charge 0, r²SCAN+rVV10 has another shape or spin than HSE06, and rev-vdW-DF2 starts from that. At the charge -1, r²SCAN+rVV10 has another shape or spin than HSE06, and rev-vdW-DF2 starts from that. At the charge -1 the carrier is lower when spread over the cell in r²SCAN+rVV10, where a higher state that holds it is counted.", "HSE06": 0.83, "screened hybrid": 0.9, "r²SCAN+rVV10": 0.86}, {"member": "Mg_ad in h-BN", "note": "No such level was found in or near the gap."}, {"member": "Mg_ad in InSe", "note": "HSE06's gap is 2.27 eV. At the charge -1 the carrier is lower when spread over the cell in HSE06, where a higher state that holds it is counted.", "HSE06": 1.53, "screened hybrid": 1.58, "r²SCAN+rVV10": 1.38}, {"member": "Mg_ad in phosphorene", "note": "No such level was found in or near the gap."}, {"member": "Mg_ad in HfS₂", "note": "No such level was found in or near the gap."}, {"member": "Mg_ad in PtSe₂", "note": "HSE06's gap is 1.98 eV. The defect overlaps its images, so this value depends on the cell's size. In r²SCAN+rVV10 it moves by +0.16 eV from Γ to the zone's boundary. At the charge -1, r²SCAN+rVV10 has another shape or spin than HSE06, and rev-vdW-DF2 starts from that. At the charge -1 the carrier is lower when spread over the cell in r²SCAN+rVV10, where a higher state that holds it is counted. At the charge 0 the same atoms were 0.6 eV lower as another defect, in HSE06, which isn't counted.", "HSE06": 0.84, "screened hybrid": 0.86, "r²SCAN+rVV10": 0.94, "rev-vdW-DF2": 0.83}, {"member": "Mg_ad in SnS₂", "note": "No such level was found in or near the gap."}], "agreement": {"margin": 0.1, "all methods": {"on_each_member's_sign": {"agree": 3, "disagree": 0}, "on_each_pair's_order": {"agree": 2, "disagree": 0, "too_close_to_tell": 1}}, "screened hybrid against HSE06": {"on_each_member's_sign": {"agree": 3, "disagree": 0}, "on_each_pair's_order": {"agree": 2, "disagree": 0, "too_close_to_tell": 1}, "mean_difference": 0.0467, "mean_absolute_difference_as_percent_of_the_mean_size": 4.4, "mean_absolute_difference_in_changes_between_members_as_percent_of_their_mean_size": 7.1}, "r²SCAN+rVV10 against HSE06": {"on_each_member's_sign": {"agree": 3, "disagree": 0}, "on_each_pair's_order": {"agree": 2, "disagree": 0, "too_close_to_tell": 1}, "mean_difference": -0.00667, "mean_absolute_difference_as_percent_of_the_mean_size": 8.8, "mean_absolute_difference_in_changes_between_members_as_percent_of_their_mean_size": 35.7}}}]}